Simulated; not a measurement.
{"formula": "Mg2PdAu6", "space_group": "C2/m", "property": "Mössbauer parameters", "of": {"nucleus": "197Au"}, "method": {"name": "r²SCAN", "program": "dft", "known_error": "Those of linear gold(I) were 11 to 38% too small, and those of square-planar gold(III) up to 1.9 mm/s off, most of all where the measured one is near zero."}, "notes": ["Spin–orbit coupling is left out, which can move the gradients at and beside Au. In our tests it moved some heavy elements' by next to nothing, and Bi's in Bi₂Se₃ by over half.", "Where the asymmetry is near 1, the signs and Vzz's axis say little."], "structure": {"cell": {"a": 12.496, "b": 3.94, "c": 6.569, "beta": 108.63}, "sites": [["Mg", "4i", 0.4434, 0, 0.6845], ["Pd", "2a", 0, 0, 0], ["Au", "4i", 0.1039, 0, 0.6629], ["Au", "4i", 0.2191, 0, 0.3353], ["Au", "4i", 0.3353, 0, 0.9992]], "relaxed_in": "r²SCAN", "starting_structure": "a calculated one from the Alexandria database"}, "values": {"sites": {"Au1": {"isomer_shift_mm_per_s": null, "quadrupole_splitting_mm_per_s": 1.27, "Vzz_1e21_V_per_m2": 11.6, "asymmetry": 0.46, "Vzz_axis": "along b"}, "Au2": {"isomer_shift_mm_per_s": null, "quadrupole_splitting_mm_per_s": -0.91, "Vzz_1e21_V_per_m2": -8.07, "asymmetry": 0.6, "Vzz_axis": "at 90° to its shortest bond (to Mg)"}, "Au3": {"isomer_shift_mm_per_s": null, "quadrupole_splitting_mm_per_s": 0.61, "Vzz_1e21_V_per_m2": 5.05, "asymmetry": 0.97, "Vzz_axis": "at 45° to its shortest bond (to Mg)"}}}, "ground_state": {"method": "r²SCAN", "program": "dft", "energy_above_hull_meV_per_atom": 29, "magnetic_order": "none"}, "notes_on_the_results": {"notes": ["The parameters are for atoms at rest. Velocities are for the γ ray of 77.3 keV. The splitting has the sign of eQVzz, for the ground level's tabulated quadrupole moment Q of +547 mb (Stone, IAEA, INDC(NDS)-0833, 2021). A site's number counts its element's sites in the structure's order.", "At Au1 the isomer shift comes out as +1.57 mm/s.", "At Au2 the isomer shift comes out as +1.12 mm/s.", "At Au3 the isomer shift comes out as +0.89 mm/s.", "By Löwdin's projections in the DFT code, Au1's d orbitals hold 9.80 electrons, and dxy + dx²−y² − (dxz + dyz)/2 − dz² is −0.01, with z along the axis of Vzz; Au2's d orbitals hold 9.80 electrons, and dxy + dx²−y² − (dxz + dyz)/2 − dz² is +0.01, with z along the axis of Vzz; Au3's d orbitals hold 9.77 electrons, and dxy + dx²−y² − (dxz + dyz)/2 − dz² is 0.00, with z along the axis of Vzz. These counts move charge from anions to cations, so they compare only between sites with like neighbours, and to about 0.03 electron. A positive imbalance makes Vzz more positive, but uneven p orbitals, which aren't counted, often outweigh it.", "The isomer shift is against a source in Pt, from the density at the nucleus by a straight line that is fitted to the measured shifts of 12 sites. It misses those by nearly a fifth of their range, so the shift isn't given as a value."]}, "run_times": {"this_property": ["r²SCAN single point with electric field gradients (9 atoms, 3,087 k-points): 52 s on 16 vCPUs (Intel Xeon).", "r²SCAN single point with electric field gradients on a coarser k-mesh as a check (9 atoms, 1,280 k-points): 2.7 min on 4 vCPUs (Intel Xeon).", "r²SCAN single point (9 atoms, 640 k-points): 18 s on 16 vCPUs (AMD EPYC).", "Together these used 30 vCPU-minutes."]}}